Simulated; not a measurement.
{"formula": "Sc2Ta3Ge4", "space_group": "P2_1/c", "property": "plasma frequency and Fermi velocity", "method": {"name": "r²SCAN", "program": "The DFT code and BoltzTraP2 26.3.1", "known_error": "In our tests on 28 metals, its plasma frequencies missed the measured ones by 13% in the median and were mostly too high, most of all in the magnets Fe and FeSn, at 1.7 and 2.6 times the measured."}, "notes": ["BoltzTraP2 interpolated the bands from 490 irreducible k-points. The sums over the Fermi surface are at 300 K, without spin–orbit coupling. The plasma frequency is Drude's, unscreened. All electrons are taken to have one mean free path λ, which isn't calculated. Correlations that make electrons heavier are left out."], "structure": {"cell": {"a": 6.987, "b": 6.986, "c": 6.823, "beta": 109.66}, "sites": [["Sc", "4e", 0.3151, 0.1711, 0.4449], ["Ta", "2a", 0, 0, 0], ["Ta", "4e", 0.2465, 0.6789, 0.2557], ["Ge", "4e", 0.019, 0.1325, 0.636], ["Ge", "4e", 0.4191, 0.5299, 0.6504]], "relaxed_in": "r²SCAN", "starting_structure": "a calculated one from the Alexandria database"}, "values": {"plasma_frequency_eV": 2.61, "rms_fermi_velocity_1e5_m_per_s": 3.44, "resistivity_times_mean_free_path_1e-16_ohm_m2": 26.1, "lowest_plasma_frequency_eV": 2.42, "highest_plasma_frequency_eV": 2.82, "resistivity_times_mean_free_path_along_best_axis_1e-16_ohm_m2": 22.4, "resistivity_times_mean_free_path_along_worst_axis_1e-16_ohm_m2": 31.3}, "ground_state": {"method": "r²SCAN", "program": "dft", "energy_above_hull_meV_per_atom": 0, "magnetic_order": "none"}, "notes_on_the_results": {"notes": ["The plasma frequency is 2.82 eV along b, 2.58 at 4° from c and 2.42 at 4° from the normal to the bc plane, with a root mean square of 2.61. On their own k-mesh, these sums have 0.38 states per eV and atom at the Fermi level.", "The resistivity times λ is 22.4 × 10⁻¹⁶ Ω m² along b, 26.2 at 5° from c and 31.3 at 5° from the normal to the bc plane, with a harmonic mean of 26.1."]}, "run_times": {"this_property": ["r²SCAN single point with band energies, 5 runs (18 atoms, 144 k-points): from 18 s (bands at 75 k-points) to 57 s (bands at 490 k-points) on 16 vCPUs (AMD EPYC), summing to 3.3 min.", "BoltzTraP2, band interpolation and Boltzmann transport, 3 runs (18 atoms, 8 bands): from 2 s (75 irreducible k-points) to 3 s (490 irreducible k-points) on 4 vCPUs (Intel Xeon), summing to 8 s.", "Together these used 53 vCPU-minutes."]}}